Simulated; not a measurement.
{"formula": "La3MgAl2O9", "space_group": "P-3m1", "property": "magnetic ground state among collinear orders", "method": {"name": "r²SCAN", "program": "dft", "known_error": "On oxides and halides that come out as metals without a U in our tests, it told rightly whether a magnet has a net moment or is an antiferromagnet in 25 of 44, and gave moments to 32 of 38 that have no magnetic order. Its competing phases and elements may have used any of our builds. Put on one zero, their energies agreed within 0.13 meV per atom in nine of ten, but about one magnetic run in fifty ended in another state."}, "notes": ["The moments are spins alone, and a site's is that within a sphere whose radius is about 0.4 of its atom's shortest bond.", "A label such as O1 counts that element's sites, in the structure's order.", "r²SCAN can give a metal moments that are too large, or that the real one lacks, and can choose the wrong order."], "caution": "Some of these results are doubtful; see the notes after them.", "structure": {"cell": {"a": 5.402, "c": 6.667}, "sites": [["La", "1a", 0, 0, 0], ["La", "2d", "1/3", "2/3", 0.3381], ["Mg", "1b", 0, 0, 0.5], ["Al", "2d", "1/3", "2/3", 0.8389], ["O", "3e", 0.5, 0, 0], ["O", "6i", 0.1722, 0.8278, 0.6748]], "relaxed_in": "r²SCAN", "starting_structure": "a calculated one from the Alexandria database"}, "values": {"magnetic_order": "ferromagnetic", "kind_of_order_is_decided_in_this_method": false, "net_moment_μB_per_formula_unit": 1.0, "magnetisation_T": 0.069, "site_moments_μB": {"O1": 0.06, "O2": 0.13}, "spin_polarisation_at_fermi_level_percent": -92, "whole_band_gap_of_the_insulating_spin_eV": 4.06, "list_of_orders": [{"order": "parallel spins", "energy_meV_per_magnetic_atom": 0}, {"order": "no moments", "energy_meV_per_magnetic_atom": 4.6}]}, "ground_state": {"method": "r²SCAN", "program": "dft", "energy_above_hull_meV_per_atom": 77}, "notes_on_the_results": {"notes": ["By their coarse meshes of k-points, the list's energies can be several meV off.", "The polarisation is averaged over about 0.1 eV, and is negative since it favours the minority spin.", "The magnetic order is undecided, since a rougher run with opposed spins, which are slight within the atomic spheres, ended near or below parallel spins and wasn't followed up. The values are for the lowest of the other states.", "No state is clearly lower than this one, of those found from seven collinear starts. The list's distances and energies, per magnetic atom, are from rougher runs with fewer k-points, on the structure relaxed from parallel spins. With the two compared states relaxed and with the full k-points, the best other state lies 4.5 meV per magnetic atom higher. One rougher run, whose opposed spins are slight within the atomic spheres, ended 2.4 meV per magnetic atom above parallel spins, and isn't counted among the other states. So parallel spins may lead by less or not at all. The atoms that count as magnetic here are 2/3 of the O.", "The ground state's Fermi level lies about 0.2 eV below a gap of about 3.7 eV, with 1 hole between them for every 15 atoms. It is a half-metal, with its gap in the majority spin. The polarisation's average reaches an edge of that gap, so the polarisation isn't a half-metal's 100% in the other spin, and the crystal may only be near one. The crystal's carriers and moments are those of holes in its anions' p bands. A functional without exact exchange spreads such holes too far, and so can a hybrid on the same symmetric structure. A real crystal would probably trap them, on single anions or in bonds between two, and not be a magnetic metal."]}}